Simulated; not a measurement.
{"material": "amorphous Ge₄₅Sb₂₅Se₃₀", "family": "selector and phase-change alloys", "design": {"base": "Ge", "second": "Se", "second_percent": 30, "third": "Sb", "third_percent": 25, "fourth": null, "fourth_percent": 0}, "nominal_atomic_percent": {"Ge": 45.0, "Sb": 25.0, "Se": 30.0}, "method": "One cell of this glass, which learned potentials quenched from the melt and DFT then relaxed. One cell's values scatter about the glass's. The melts were cooled under a load, which was chosen to bring six trial glasses near their measured densities. So fast a quench leaves more disorder than a real glass has, and the composition may really crystallise or unmix. The cells were relaxed in r²SCAN+rVV10 at one k-point, without spin, first by VASP and then more tightly by our DFT code, which moved this cell's atoms by up to 0.04 Å. The density, the neighbours, the spectrum and HSE06's levels are our DFT code's, of the cells as it left them. The moduli, the formation energy and any dielectric constant are VASP's, of the cells as VASP had left them. A cell counts as relaxed if no force is over 0.15 eV/Å. A learned potential proposes how the ions follow a strain or a field, and directions in which it slides are pinned. That can leave one cell's modulus a fifth too high. The moduli are Voigt's averages, an upper bound. Neighbours are counted within 0.4 Å of the sum of their covalent radii but not across four-membered rings, and their means are over the atoms. The mean bond length averages each kind of bond's median. The formation energy is from the elements' crystals and molecules, whose runs had their own cutoff and k-meshes, with no correction. The electrons' responses are plain r²SCAN's. The spectrum is our DFT code's, of independent electrons on a 2×2×2 mesh, with the empty bands raised by HSE06's shift. Tauc's line is fitted where α is 100,000 to 400,000 per cm. The index is at 1550 nm, from that spectrum alone. The index leaves out the defects' absorption, below the Tauc gap or under 0.25 eV in r²SCAN. A nearly gapless cell's index can be a fifth from the others'. In plain r²SCAN this cell's gap is 0.26 eV at Γ, but it has none on the spectrum's mesh, so a gap at Γ overstates its band gap.", "check_against_measurements": {"summary": "Against measurements on chalcogenide films and glasses, this method's mean error, and its root-mean-square error in a change, were: density 3% low and 4% (32 cases, and 1 with no value); Young's modulus 14% low and 20% (32 cases); index 7% high and 11% (18 cases); dielectric constant κ 4% high and 24% (8 cases, and 2 with no value); Tauc gap 22% low and 29% (27 cases). Over amorphous materials of all sorts, they were 1% high and 2% for 50 bond lengths, and 1% high and 13% for 53 coordination numbers. Between like materials the Tauc gap did no better than predicting no change. There were too few cases to judge dielectric constant κ. No formation energy or thermal conductivity was compared. The check didn't have our DFT code's relaxation, spectra and levels, so the errors with those are untested.", "properties": {"density": {"bar": "met", "least_change_taken_as_resolved": "10%"}, "Young's modulus": {"bar": "missed, with an error in a change of 20%, against a bar of 13% and 44% for predicting no change", "least_change_taken_as_resolved": "22%"}, "refractive index": {"bar": "missed, with an error in a change of 11%, against a bar of 3.5% and 22% for predicting no change", "least_change_taken_as_resolved": "13%"}, "mean bond length": {"bar": "missed, with an error in a change of 2.7% among films, against a bar of 2% and 22% for predicting no change", "least_change_taken_as_resolved": "4%"}, "mean coordination number": {"bar": "missed, with an error in a change of 13% (15% among films), against a bar of 10% and 69% for predicting no change", "least_change_taken_as_resolved": "17%"}}, "failed": {"Tauc gap, between like materials": "an error in a change of 29%, against a bar of 9% and 24% for predicting no change"}}, "atoms_in_the_cell": {"Ge": 46, "Sb": 26, "Se": 31}, "density_g_per_cm3": 5.319, "youngs_modulus_gpa": null, "mean_coordination": 3.301, "mean_bond_length_angstrom": 2.586, "formation_energy_ev_per_atom": 0.01, "refractive_index": null, "bulk_modulus_gpa": null, "shear_modulus_gpa": null, "hse06_gap_between_levels_at_gamma_ev": 0.383, "failures": ["It gave no response to a field. As VASP had left it, its gap in r²SCAN is under 0.25 eV, which is too narrow for a finite field."], "structure_from_the_learned_potential": {"cubic_cell_side_angstrom": 14.042, "positions_angstrom": {"Ge": [[0.286, 13.896, 8.768], [12.539, 6.177, 7.49], [8.703, 3.024, 13.091], [9.099, 13.168, 3.347], [11.441, 4.909, 1.674], [5.955, 7.376, 10.11], [0.1, 8.434, 10.146], [5.97, 6.946, 2.171], [3.637, 11.087, 4.539], [1.022, 6.264, 4.106], [7.629, 11.752, 6.895], [5.095, 9.25, 1.237], [3.342, 10.972, 0.478], [12.552, 10.602, 7.66], [3.103, 5.328, 8.06], [3.789, 3.936, 4.342], [2.606, 10.882, 6.824], [12.591, 6.63, 12.873], [2.756, 1.803, 11.069], [11.592, 4.278, 4.077], [4.879, 7.021, 6.458], [8.231, 6.472, 10.805], [6.665, 12.695, 3.036], [13.683, 8.405, 7.738], [1.808, 3.382, 9.318], [11.786, 4.542, 11.859], [9.187, 10.792, 10.215], [5.401, 11.309, 11.385], [11.551, 11.555, 9.796], [5.142, 4.083, 13.086], [12.953, 11.488, 11.944], [0.438, 12.107, 7.088], [11.027, 3.324, 13.833], [4.109, 5.21, 2.225], [12.631, 10.216, 0.129], [1.029, 6.351, 12.834], [9.658, 12.568, 5.703], [1.121, 9.959, 13.89], [7.087, 13.495, 8.581], [13.019, 11.278, 4.141], [1.811, 13.551, 10.678], [9.124, 6.219, 6.144], [7.415, 5.159, 12.854], [6.204, 3.698, 9.744], [5.819, 3.74, 5.81], [6.091, 11.218, 4.936]], "Sb": [[7.232, 1.549, 5.219], [3.048, 1.353, 4.164], [9.962, 13.27, 13.288], [9.941, 4.317, 9.832], [7.62, 12.797, 11.068], [2.575, 4.439, 13.934], [11.886, 1.014, 0.736], [11.776, 0.151, 9.517], [11.964, 7.519, 1.295], [1.729, 8.413, 6.103], [4.641, 0.359, 1.957], [0.183, 2.119, 2.361], [8.804, 8.825, 12.159], [4.954, 13.907, 5.761], [9.889, 11.41, 1.479], [9.197, 8.201, 1.1], [8.339, 1.669, 7.875], [7.893, 0.91, 0.432], [10.849, 0.62, 6.838], [9.713, 1.59, 2.573], [5.918, 8.865, 12.368], [4.523, 0.084, 8.57], [12.276, 3.47, 8.177], [8.153, 5.592, 1.357], [3.437, 11.618, 9.501], [6.381, 8.357, 4.426]], "Se": [[12.652, 6.332, 4.993], [10.341, 7.045, 8.024], [3.734, 8.918, 3.451], [1.995, 7.809, 0.42], [0.206, 13.463, 12.496], [12.872, 2.343, 4.562], [9.315, 2.013, 11.015], [13.964, 4.626, 1.744], [13.86, 13.256, 5.082], [6.951, 5.598, 7.117], [8.443, 9.864, 8.115], [11.116, 10.56, 5.578], [6.923, 11.047, 1.248], [4.28, 12.624, 13.078], [11.996, 8.244, 11.208], [2.876, 12.361, 2.437], [1.843, 4.505, 5.648], [12.606, 12.103, 1.891], [4.553, 3.189, 7.816], [9.821, 3.979, 5.669], [1.065, 10.293, 11.383], [5.177, 2.057, 11.58], [1.711, 6.799, 10.594], [9.093, 7.705, 4.338], [1.119, 1.764, 7.601], [4.534, 5.444, 10.452], [5.528, 3.326, 1.419], [4.97, 8.622, 8.305], [0.386, 9.423, 3.927], [1.724, 2.105, 13.217], [13.564, 3.381, 10.48]]}}, "structure_relaxed_by_dft": {"cubic_cell_side_angstrom": 14.087, "positions_angstrom": {"Ge": [[0.29, 13.934, 8.594], [12.604, 6.278, 7.53], [8.793, 3.103, 13.146], [9.147, 13.167, 3.241], [11.596, 4.984, 1.696], [6.073, 7.276, 10.411], [0.107, 8.466, 10.243], [6.017, 7.008, 2.258], [3.782, 10.985, 4.592], [1.226, 6.76, 4.341], [7.653, 11.697, 6.729], [5.256, 9.229, 1.086], [3.305, 10.949, 0.728], [12.568, 10.618, 7.549], [3.064, 5.212, 8.264], [3.936, 4.197, 4.385], [2.448, 10.991, 6.707], [12.667, 6.682, 12.929], [2.787, 1.621, 11.092], [11.779, 4.482, 4.149], [4.291, 7.147, 7.063], [8.405, 6.501, 11.245], [6.697, 12.701, 3.088], [13.792, 8.459, 7.869], [1.798, 3.248, 9.434], [11.834, 4.625, 11.87], [9.095, 10.52, 10.08], [5.332, 11.41, 11.433], [11.433, 11.507, 9.664], [5.134, 4.025, 13.183], [13.011, 11.445, 11.736], [0.303, 12.193, 6.852], [11.131, 3.405, 13.878], [4.075, 5.343, 2.157], [12.611, 10.222, 13.999], [1.058, 6.335, 12.919], [9.727, 12.447, 5.554], [0.96, 9.899, 0.738], [7.208, 13.409, 8.494], [13.022, 11.228, 3.739], [1.776, 13.447, 10.525], [9.148, 6.23, 6.34], [7.431, 5.16, 13.137], [6.228, 3.681, 9.807], [5.894, 3.939, 5.952], [6.248, 10.947, 4.801]], "Sb": [[7.198, 1.711, 5.215], [3.134, 1.62, 4.161], [9.905, 13.49, 13.17], [9.983, 4.447, 9.84], [7.746, 12.671, 11.004], [2.508, 4.26, 14.016], [11.988, 1.097, 0.704], [11.796, 0.075, 9.284], [11.925, 7.615, 1.278], [1.919, 8.419, 6.454], [4.731, 0.378, 2.051], [0.239, 2.283, 2.4], [8.86, 8.926, 12.448], [4.988, 14.04, 5.669], [9.637, 11.489, 1.206], [9.143, 8.161, 1.258], [8.452, 1.565, 7.771], [7.892, 0.999, 0.389], [10.88, 0.5, 6.623], [9.749, 1.577, 2.513], [5.957, 9.024, 12.497], [4.656, 14.066, 8.502], [12.335, 3.558, 8.185], [8.185, 5.546, 1.624], [3.483, 11.565, 9.346], [6.267, 8.148, 4.647]], "Se": [[12.743, 6.577, 5.078], [10.422, 7.118, 8.189], [3.66, 8.834, 3.547], [2.088, 7.771, 0.474], [14.045, 13.549, 12.193], [13.072, 2.557, 4.658], [9.319, 2.107, 11.038], [0.002, 4.802, 1.858], [13.761, 13.23, 4.792], [7.061, 5.579, 7.346], [8.45, 9.784, 7.86], [11.274, 10.416, 5.412], [6.807, 11.31, 1.016], [3.863, 12.512, 13.076], [12.009, 8.216, 11.206], [2.991, 12.467, 2.721], [1.996, 4.747, 5.734], [12.412, 12.132, 1.603], [4.571, 3.197, 7.864], [10.021, 4.072, 5.755], [1.036, 10.287, 11.379], [5.177, 2.008, 11.597], [1.663, 6.771, 10.634], [8.993, 7.662, 4.506], [1.2, 1.814, 7.559], [4.559, 5.408, 10.626], [5.516, 3.351, 1.512], [5.015, 8.698, 8.758], [0.605, 9.655, 3.235], [1.809, 1.88, 13.26], [13.601, 3.353, 10.49]]}}, "structure_as_vasp_had_left_it": {"cubic_cell_side_angstrom": 14.099, "positions_angstrom": {"Ge": [[0.29, 13.95, 8.602], [12.619, 6.278, 7.53], [8.812, 3.106, 13.167], [9.153, 13.168, 3.243], [11.616, 4.988, 1.695], [6.087, 7.283, 10.407], [0.114, 8.475, 10.253], [6.026, 7.005, 2.258], [3.772, 10.998, 4.582], [1.228, 6.766, 4.33], [7.65, 11.699, 6.742], [5.241, 9.235, 1.096], [3.303, 10.972, 0.716], [12.578, 10.63, 7.556], [3.079, 5.226, 8.302], [3.925, 4.199, 4.387], [2.45, 11.01, 6.705], [12.676, 6.688, 12.941], [2.787, 1.621, 11.116], [11.794, 4.481, 4.149], [4.287, 7.157, 7.068], [8.417, 6.495, 11.258], [6.697, 12.712, 3.087], [13.804, 8.464, 7.875], [1.806, 3.256, 9.456], [11.839, 4.629, 11.878], [9.102, 10.533, 10.095], [5.334, 11.409, 11.44], [11.441, 11.523, 9.671], [5.147, 4.014, 13.193], [13.025, 11.46, 11.74], [0.3, 12.211, 6.852], [11.157, 3.398, 13.891], [4.076, 5.342, 2.156], [12.622, 10.228, 14.002], [1.06, 6.34, 12.934], [9.728, 12.449, 5.562], [0.959, 9.91, 0.738], [7.207, 13.422, 8.5], [13.023, 11.235, 3.738], [1.783, 13.457, 10.533], [9.153, 6.231, 6.352], [7.445, 5.163, 13.161], [6.242, 3.67, 9.803], [5.896, 3.949, 5.948], [6.24, 10.96, 4.807]], "Sb": [[7.211, 1.718, 5.208], [3.119, 1.618, 4.168], [9.904, 13.505, 13.176], [9.983, 4.449, 9.842], [7.741, 12.681, 11.014], [2.519, 4.264, 14.03], [12.012, 1.076, 0.701], [11.802, 0.088, 9.29], [11.941, 7.63, 1.286], [1.917, 8.434, 6.449], [4.724, 0.389, 2.044], [0.254, 2.282, 2.402], [8.876, 8.922, 12.456], [5.0, 14.049, 5.66], [9.642, 11.489, 1.2], [9.149, 8.161, 1.264], [8.457, 1.571, 7.778], [7.892, 1.003, 0.398], [10.889, 0.502, 6.617], [9.77, 1.57, 2.52], [5.958, 9.014, 12.509], [4.651, 14.083, 8.499], [12.346, 3.547, 8.188], [8.204, 5.533, 1.646], [3.492, 11.569, 9.347], [6.259, 8.155, 4.652]], "Se": [[12.752, 6.582, 5.077], [10.433, 7.115, 8.199], [3.661, 8.843, 3.531], [2.091, 7.781, 0.477], [14.055, 13.57, 12.202], [13.095, 2.562, 4.666], [9.313, 2.109, 11.049], [0.018, 4.807, 1.859], [13.753, 13.245, 4.792], [7.065, 5.586, 7.36], [8.448, 9.784, 7.878], [11.277, 10.42, 5.421], [6.813, 11.31, 1.022], [3.902, 12.547, 13.096], [12.024, 8.236, 11.224], [2.982, 12.485, 2.714], [1.996, 4.77, 5.74], [12.416, 12.139, 1.598], [4.572, 3.198, 7.863], [10.03, 4.073, 5.757], [1.045, 10.309, 11.376], [5.185, 1.996, 11.597], [1.694, 6.797, 10.655], [8.987, 7.68, 4.532], [1.191, 1.834, 7.574], [4.573, 5.405, 10.636], [5.523, 3.342, 1.515], [4.999, 8.712, 8.771], [0.607, 9.671, 3.236], [1.822, 1.869, 13.295], [13.613, 3.36, 10.5]]}}, "notes_on_the_results": {"why_null": "Values of refractive_index that aren't known to be sound are left out. Values of youngs_modulus_gpa, bulk_modulus_gpa and shear_modulus_gpa that aren't known to be sound are left out."}, "run_times": ["melt and quench on a learned NEP in LAMMPS, and an anneal on PET-MAD-S 1.6, 6 runs (97 to 103 atoms): 904 to 1,262 s each on 4 vCPUs (AMD EPYC, Intel Xeon).", "r²SCAN+rVV10 relaxation in our DFT code, 6 runs (97 to 103 atoms): 72 to 209 s each on 8 vCPUs (AMD EPYC, Intel Xeon).", "r²SCAN optical spectrum and HSE06 levels in our DFT code, 6 runs (97 to 103 atoms): 104 to 709 s each on 16 vCPUs (AMD EPYC, Intel Xeon)."]}